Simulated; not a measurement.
{"formula": "K2NbOF5", "space_group": "I4", "property": "electric field gradients and quadrupole couplings", "method": {"name": "r²SCAN", "program": "dft", "known_error": "In our tests on 74 crystals, 83 quadrupole couplings of various elements lay typically 10% from the measured ones, and within 25% four times in five, though small ones can be far off."}, "notes": ["The gradients are for atoms at rest. Vzz is the tensor's principal value of largest size. A coupling is the size of eQVzz/h, for the isotope's tabulated quadrupole moment Q (Stone, IAEA, INDC(NDS)-0833, 2021). A site's number counts its element's sites in the structure's order.", "The remaining notes are on the crystal's structure and ground state.", "In a wide-gap oxide of Ti, V, Nb, Ta, Mo or W, the gap in r²SCAN is typically 0 to 15% below the measured edge of absorption, by our tests."], "values": {"sites": {"K": {"Vzz_1e21_V_per_m2": -1.06, "asymmetry": 0.55, "isotope": "39K", "quadrupole_coupling_size_MHz": 1.54, "highest_NQR_line_MHz": 0.811}, "Nb": {"Vzz_1e21_V_per_m2": -9.58, "asymmetry": 0.0, "Vzz_axis": "along c (towards a neighbouring O)", "isotope": "93Nb", "quadrupole_coupling_size_MHz": 74.1, "highest_NQR_line_MHz": 12.4}, "O": {"Vzz_1e21_V_per_m2": -5.4, "asymmetry": 0.0, "isotope": "17O", "quadrupole_coupling_size_MHz": 3.34, "highest_NQR_line_MHz": 1.0}, "F1": {"Vzz_1e21_V_per_m2": 1.63, "asymmetry": 0.0}, "F2": {"Vzz_1e21_V_per_m2": 3.75, "asymmetry": 0.44}}}, "structure": {"cell": {"a": 5.787, "c": 9.37}, "sites": [["K", "4b", 0, 0.5, 0], ["Nb", "2a", 0, 0, 0.2375], ["O", "2a", 0, 0, 0.0494], ["F", "2a", 0, 0, 0.4614], ["F", "8c", 0.1532, 0.7027, 0.2591]], "relaxed_in": "r²SCAN", "starting_structure": "a calculated one from the Alexandria database"}, "ground_state": {"method": "r²SCAN", "program": "dft", "energy_above_hull_meV_per_atom": 48, "magnetic_order": "none"}, "notes_on_the_results": {"notes": ["By Löwdin's projections, Nb's d orbitals hold 2.89 electrons, and dxy + dx²−y² − (dxz + dyz)/2 − dz² is −0.30, with z along the axis of Vzz. These counts move charge from anions to cations, so they compare only between sites with like neighbours, and to about 0.03 electron. A positive imbalance makes Vzz more positive, but uneven p orbitals, which aren't counted, often outweigh it.", "The remaining notes are on the crystal's structure and ground state.", "The crystal's relaxation began in space group P1 with 9 atoms in the primitive cell, and ended within 0.03 Å of the higher symmetry of space group I4."]}, "run_times": {"this_property": ["r²SCAN single point with electric field gradients (9 atoms, 294 k-points): 11 s on 16 vCPUs (Intel Xeon).", "r²SCAN single point (9 atoms, 294 k-points): 13 s on 16 vCPUs (Intel Xeon).", "Together these used 6.4 vCPU-minutes."]}}